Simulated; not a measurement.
{"formula": "YBr3", "space_group": "R-3", "property": "phonon spectrum", "method": {"name": "harmonic phonons by finite displacements in r²SCAN+rVV10", "program": "The DFT code for the forces and phonopy 4.13 for the interpolation, with our own scripts for the force constants and sums", "known_error": "In our tests of r²SCAN on insulators without moments, the highest optical frequency at Γ, without any longitudinal shift, was typically 1.3% from the measured one (91 crystals) and the entropy at 298 K 1.2% (62), with nine in ten within about 6 and 4%, but one soft polar mode was 30% too low."}, "notes": ["The force constants are from frozen waves at 4 distinct wavevectors, on a superlattice that is at least 14 Å across.", "The LO–TO splitting is from Born charges and ε∞ found by perturbation theory with r²SCAN.", "The optical frequencies at Γ are without the shift of the longitudinal modes.", "The sums over the modes are given whether or not the crystal survives to each temperature, and leave out anharmonicity and thermal expansion.", "An instability between the calculated wavevectors could be missed, as could a weak one to a uniform strain.", "The Debye temperature is that of a Debye spectrum with the same mean frequency, and can lie far from the usual one, which rests on the sound waves.", "The dispersion's lines are in the reciprocal axes of the conventional cell, and run from Γ up to the wave that doubles the primitive cell. A point with * is interpolated, which is least sure for the lowest branches, and can make a real mode imaginary. At ζ = 0 the longitudinal modes have their shift for that direction.", "Wavevectors q are in the reciprocal axes of the conventional cell.", "The remaining notes are on the crystal's structure and ground state.", "The gap of a halide in r²SCAN+rVV10 is typically 25 to 35% too narrow, by our tests."], "structure": {"cell": {"a": 7.064, "c": 18.998}, "sites": [["Y", "6c", 0, 0, 0.1663], ["Br", "18f", 0.0009, 0.3501, 0.4163]], "relaxed_in": "r²SCAN+rVV10", "starting_structure": "a calculated one from the Materials Cloud three-dimensional crystals database, as copied in the data set Massive Atomic Diversity"}, "values": {"has_imaginary_modes": false, "highest_frequency_cm-1": 247, "optical_frequencies_at_gamma_cm-1": [46, 46, 52, 56, 65, 75, 75, 102, 102, 129, 129, 133, 133, 160, 161, 165, 177, 177, 208, 208, 222], "highest_longitudinal_frequency_at_gamma_cm-1": 246, "frequencies_at_zone_boundary_cm-1": {"q = (0, 0, 3/2)": [20, 20, 41, 48, 48, 50, 54, 63, 71, 71, 101, 101, 129, 129, 134, 134, 156, 162, 164, 176, 176, 209, 209, 247], "q = (1/2, 0, 1/2)": [24, 32, 36, 48, 50, 54, 62, 63, 64, 71, 88, 100, 129, 130, 138, 142, 159, 161, 162, 181, 201, 204, 221, 232], "q = (0, 1/2, 1)": [24, 35, 36, 50, 55, 56, 62, 63, 63, 68, 85, 100, 128, 130, 139, 141, 158, 160, 162, 183, 194, 209, 225, 226]}, "dispersion_cm-1": {"(ζ, 0, 0)": {"ζ = 0": [0, 0, 0, 46, 46, 52, 56, 65, 75, 78, 102, 102, 129, 129, 133, 137, 160, 161, 165, 177, 208, 208, 222, 233], "ζ = 3/8*": [19, 24, 41, 46, 50, 54, 58, 59, 67, 74, 88, 100, 129, 130, 138, 141, 160, 161, 162, 181, 201, 207, 221, 232], "ζ = 3/4*": [24, 32, 41, 45, 49, 50, 54, 60, 70, 76, 94, 101, 128, 130, 137, 139, 157, 162, 162, 178, 190, 212, 217, 233], "ζ = 9/8*": [18, 27, 35, 47, 48, 50, 54, 62, 72, 73, 99, 101, 128, 130, 135, 136, 157, 162, 164, 177, 181, 210, 211, 242], "ζ = 3/2": [24, 35, 36, 50, 55, 56, 62, 63, 63, 68, 85, 100, 128, 130, 139, 141, 158, 160, 162, 183, 194, 209, 225, 226]}, "(ζ, ζ, 0)": {"ζ = 0": [0, 0, 0, 46, 46, 52, 56, 65, 75, 78, 102, 102, 129, 129, 133, 137, 160, 161, 165, 177, 208, 208, 222, 233], "ζ = 1/6*": [17, 19, 39, 45, 47, 51, 56, 60, 69, 79, 91, 99, 127, 132, 137, 141, 160, 161, 164, 180, 199, 212, 218, 234], "ζ = 1/4*": [28, 29, 41, 46, 48, 52, 56, 61, 66, 79, 85, 97, 125, 134, 138, 144, 159, 161, 165, 183, 191, 212, 217, 234], "ζ = 1/3*": [35, 37, 42, 44, 50, 52, 55, 55, 69, 80, 83, 97, 123, 135, 137, 145, 159, 160, 166, 184, 187, 211, 217, 234], "ζ = 1/2": [24, 35, 36, 50, 55, 56, 62, 63, 63, 68, 85, 100, 128, 130, 139, 141, 158, 160, 162, 183, 194, 209, 225, 226]}, "(0, 0, ζ)": {"ζ = 0": [0, 0, 0, 46, 46, 53, 56, 65, 75, 75, 102, 102, 129, 129, 133, 133, 160, 161, 165, 177, 177, 208, 208, 246], "ζ = 3/8*": [7, 7, 15, 46, 46, 52, 56, 65, 74, 74, 102, 102, 129, 129, 134, 134, 159, 161, 165, 177, 177, 208, 208, 247], "ζ = 3/4*": [14, 14, 28, 47, 47, 51, 56, 64, 73, 73, 102, 102, 129, 129, 134, 134, 158, 162, 165, 176, 176, 208, 208, 247], "ζ = 9/8*": [19, 19, 37, 47, 47, 50, 54, 63, 72, 72, 102, 102, 129, 129, 134, 134, 156, 162, 164, 176, 176, 209, 209, 247], "ζ = 3/2": [20, 20, 41, 48, 48, 50, 54, 63, 71, 71, 101, 101, 129, 129, 134, 134, 156, 162, 164, 176, 176, 209, 209, 247]}}, "density_of_states": {"bin_width_cm-1": 20, "percent_of_modes": [1, 9, 20, 11, 7, 2, 14, 7, 10, 6, 7, 5, 0]}, "mean_frequency_cm-1": 114, "mean_frequency_by_element_cm-1": {"Y": 149, "Br": 103}, "debye_temperature_of_the_mean_frequency_K": 219, "widest_gap_cm-1": 21, "branch_groups": [{"branches": 12, "range_cm-1": [0, 102], "kinetic_energy_percent": {"Br": 82, "Y": 18}}, {"branches": 4, "range_cm-1": [123, 145], "kinetic_energy_percent": {"Br": 98}}, {"branches": 3, "range_cm-1": [156, 166], "kinetic_energy_percent": {"Br": 82, "Y": 18}}, {"branches": 5, "range_cm-1": [176, 247], "kinetic_energy_percent": {"Y": 64, "Br": 36}}], "zero_point_energy_meV_per_atom": 21.3, "vibrational_free_energy_meV_per_atom": {"50 K": 19, "100 K": 11, "200 K": -18, "298 K": -60, "600 K": -230, "1000 K": -517}, "vibrational_entropy_J_per_K_mol_atoms": {"50 K": 9.4, "100 K": 20.6, "200 K": 35.6, "298 K": 45.0, "600 K": 62.2, "1000 K": 74.9}, "isochoric_heat_capacity_J_per_K_mol_atoms": {"50 K": 12.4, "100 K": 19.4, "200 K": 23.2, "298 K": 24.1, "600 K": 24.7, "1000 K": 24.9}, "isochoric_specific_heat_at_298_K_J_per_g_K": 0.294, "mean_on_site_force_constant_N_per_m": {"Y": 144, "Br": 64}, "rms_displacement_along_one_axis_at_298_K_Å": {"Y": 0.16, "Br": 0.181}, "rms_displacement_along_one_axis_at_0_K_Å": {"Y": 0.047, "Br": 0.055}, "rms_displacement_by_axis_at_298_K_Å": {"Y": {"c": 0.166, "perpendicular to c": 0.157}, "Br": {"c": 0.17, "perpendicular to c": 0.187}}}, "ground_state": {"method": "r²SCAN+rVV10", "program": "dft", "energy_above_hull_meV_per_atom": 0, "magnetic_order": "none"}, "notes_on_the_results": {"notes": ["The zone's boundary is listed only where a wave doubles the cell. The softest mode there has 71% of its kinetic energy on Br and 29% on Y, and moves the atoms mostly perpendicular to c."]}, "run_times": {"this_property": ["r²SCAN+rVV10 single point, 11 runs (8 atoms, 4×4×4 k-mesh): 10 to 20 s each on 4 vCPUs (AMD EPYC), summing to 3.1 min.", "r²SCAN+rVV10 single point, 29 runs (16 atoms, 32 k-points): 9 to 15 s each on 16 vCPUs (AMD EPYC), summing to 5.5 min.", "r²SCAN DFPT permittivity and Born charges with their ground state (8 atoms, 50 k-points, further k-points of its own for the field's response): 9 s on 16 vCPUs (AMD EPYC).", "phonopy, phonon spectrum and thermal properties from given force constants (8 atoms): 4 s on 4 vCPUs (Intel Xeon).", "phonopy, phonon density of states from given force constants (8 atoms): 5 s on 4 vCPUs (Intel Xeon).", "phonopy, phonon dispersion from given force constants (8 atoms): 2 s on 4 vCPUs (Intel Xeon).", "Together these used 1.7 vCPU-hours."]}}